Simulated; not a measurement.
{"formula": "BeB2C2", "space_group": "Pmmn", "property": "phonon spectrum", "method": {"name": "harmonic phonons by finite displacements in r²SCAN", "program": "The DFT code for the forces and phonopy 4.13 for the interpolation, with our own scripts for the force constants and sums", "known_error": "In our tests of r²SCAN on insulators without moments, the highest optical frequency at Γ, without any longitudinal shift, was typically 1.3% from the measured one (91 crystals) and the entropy at 298 K 1.2% (62), with nine in ten within about 6 and 4%, but one soft polar mode was 30% too low."}, "notes": ["The force constants are from frozen waves at 8 distinct wavevectors, on a superlattice that is at least 9 Å across.", "The LO–TO splitting is from Born charges and ε∞ found by perturbation theory with r²SCAN.", "The optical frequencies at Γ are without the shift of the longitudinal modes.", "On a superlattice under 10 Å across the displacements may be off by 5% or more, since it has few of the long waves on which they rest.", "The sums over the modes are given whether or not the crystal survives to each temperature, and leave out anharmonicity and thermal expansion.", "An instability between the calculated wavevectors could be missed, as could a weak one to a uniform strain.", "The Debye temperature is that of a Debye spectrum with the same mean frequency, and can lie far from the usual one, which rests on the sound waves.", "The dispersion's lines are in the reciprocal axes of the conventional cell, and run from Γ up to the wave that doubles the primitive cell. A point with * is interpolated, which is least sure for the lowest branches, and can make a real mode imaginary. At ζ = 0 the longitudinal modes have their shift for that direction. On a superlattice under 10 Å across, a low mode with * can be off by half or more, as one was in our test of HfVGe.", "Wavevectors q are in the reciprocal axes of the conventional cell."], "caution": "The crystal's structure or ground state is in some doubt; see the notes after the results.", "values": {"has_imaginary_modes": false, "highest_frequency_cm-1": 1349, "optical_frequencies_at_gamma_cm-1": [156, 158, 277, 350, 363, 363, 375, 392, 423, 431, 443, 446, 446, 448, 450, 460, 514, 522, 524, 622, 641, 650, 662, 673, 674, 690, 694, 702, 702, 725, 729, 753, 782, 835, 846, 848, 848, 873, 884, 1050, 1053, 1059, 1060, 1083, 1096, 1120, 1123, 1145, 1147, 1147, 1156, 1171, 1173, 1267, 1269, 1270, 1271], "highest_longitudinal_frequency_at_gamma_cm-1": 1349, "frequencies_at_zone_boundary_cm-1": {"q = (0, 1/2, 0)": [122, 122, 123, 123, 248, 248, 347, 347, 353, 353, 397, 397, 440, 440, 445, 445, 465, 465, 502, 502, 521, 521, 611, 611, 664, 664, 688, 688, 694, 694, 699, 699, 715, 715, 759, 759, 849, 849, 873, 873, 899, 899, 1052, 1052, 1059, 1059, 1091, 1091, 1121, 1121, 1147, 1147, 1151, 1151, 1171, 1171, 1268, 1268, 1271, 1271], "q = (1/2, 0, 0)": [166, 166, 306, 306, 318, 318, 383, 383, 383, 383, 408, 408, 432, 432, 448, 448, 482, 482, 507, 507, 556, 556, 578, 578, 634, 634, 660, 660, 675, 675, 696, 696, 740, 740, 761, 761, 798, 798, 845, 845, 956, 956, 983, 983, 1015, 1015, 1022, 1022, 1085, 1085, 1160, 1160, 1168, 1168, 1237, 1237, 1277, 1277, 1312, 1312], "q = (0, 0, 1/2)": [193, 207, 267, 300, 322, 357, 359, 398, 400, 402, 407, 415, 444, 445, 457, 467, 467, 471, 484, 499, 522, 527, 541, 543, 586, 601, 630, 648, 657, 663, 668, 690, 700, 708, 715, 734, 757, 759, 831, 843, 1019, 1040, 1044, 1052, 1064, 1069, 1088, 1099, 1108, 1110, 1154, 1156, 1164, 1166, 1221, 1224, 1262, 1264, 1306, 1311], "q = (0, 1/2, 1/2)": [239, 239, 296, 296, 341, 341, 366, 366, 400, 400, 430, 430, 448, 448, 450, 450, 476, 476, 484, 484, 535, 535, 537, 537, 575, 575, 637, 637, 669, 669, 673, 673, 700, 700, 720, 720, 761, 761, 851, 851, 1031, 1031, 1048, 1048, 1066, 1066, 1094, 1094, 1107, 1107, 1156, 1156, 1165, 1165, 1222, 1222, 1262, 1262, 1304, 1304], "q = (1/2, 0, 1/2)": [248, 248, 285, 285, 300, 300, 364, 364, 385, 385, 423, 423, 470, 470, 502, 502, 511, 511, 531, 531, 558, 558, 610, 610, 630, 630, 641, 641, 711, 711, 733, 733, 733, 733, 752, 752, 754, 754, 807, 807, 824, 824, 835, 835, 1083, 1083, 1129, 1129, 1162, 1162, 1186, 1186, 1189, 1189, 1219, 1219, 1267, 1267, 1286, 1286], "q = (1/2, 1/2, 0)": [259, 259, 263, 263, 338, 338, 368, 368, 391, 391, 397, 397, 431, 431, 447, 447, 487, 487, 504, 504, 558, 558, 587, 587, 629, 629, 643, 643, 663, 663, 703, 703, 740, 740, 761, 761, 796, 796, 866, 866, 956, 956, 983, 983, 1015, 1015, 1024, 1024, 1085, 1085, 1159, 1159, 1166, 1166, 1237, 1237, 1284, 1284, 1294, 1294], "q = (1/2, 1/2, 1/2)": [274, 274, 290, 290, 330, 330, 346, 346, 408, 408, 422, 422, 462, 462, 480, 480, 503, 503, 534, 534, 561, 561, 613, 613, 615, 615, 652, 652, 713, 713, 732, 732, 737, 737, 749, 749, 756, 756, 792, 792, 809, 809, 867, 867, 1083, 1083, 1129, 1129, 1162, 1162, 1187, 1187, 1190, 1190, 1217, 1217, 1267, 1267, 1282, 1282]}, "dispersion_cm-1": {"(ζ, 0, 0)": {"ζ = 0": [0, 0, 0, 156, 158, 277, 350, 363, 363, 375, 392, 431, 432, 443, 446, 446, 448, 450, 460, 514, 522, 526, 622, 641, 650, 662, 673, 674, 690, 694, 702, 702, 725, 729, 753, 782, 835, 846, 848, 849, 873, 884, 1050, 1053, 1059, 1060, 1083, 1096, 1123, 1124, 1145, 1147, 1150, 1156, 1171, 1173, 1269, 1270, 1271, 1349], "ζ = 1/4*": [81, 176, 239, 247, 262, 308, 313, 325, 379, 386, 411, 419, 421, 446, 447, 452, 455, 455, 479, 519, 555, 561, 615, 627, 630, 633, 648, 652, 663, 686, 709, 713, 736, 742, 751, 763, 810, 822, 839, 846, 942, 947, 995, 996, 1038, 1041, 1061, 1068, 1083, 1089, 1154, 1154, 1157, 1159, 1232, 1242, 1258, 1262, 1278, 1341], "ζ = 1/2": [166, 166, 306, 306, 318, 318, 383, 383, 383, 383, 408, 408, 432, 432, 448, 448, 482, 482, 507, 507, 556, 556, 578, 578, 634, 634, 660, 660, 675, 675, 696, 696, 740, 740, 761, 761, 798, 798, 845, 845, 956, 956, 983, 983, 1015, 1015, 1022, 1022, 1085, 1085, 1160, 1160, 1168, 1168, 1237, 1237, 1277, 1277, 1312, 1312]}, "(0, ζ, 0)": {"ζ = 0": [0, 0, 0, 156, 158, 277, 350, 363, 364, 375, 392, 423, 431, 443, 446, 446, 448, 450, 460, 514, 524, 538, 622, 641, 650, 670, 673, 674, 690, 694, 702, 702, 725, 729, 759, 782, 846, 848, 849, 873, 884, 917, 1050, 1053, 1059, 1060, 1083, 1096, 1120, 1123, 1145, 1147, 1147, 1156, 1171, 1173, 1267, 1269, 1270, 1271], "ζ = 1/4*": [69, 70, 142, 149, 151, 281, 347, 357, 360, 365, 392, 410, 431, 438, 447, 452, 455, 462, 470, 516, 523, 533, 601, 640, 658, 667, 677, 678, 695, 696, 698, 701, 721, 724, 758, 767, 849, 849, 862, 879, 880, 913, 1051, 1053, 1059, 1060, 1086, 1094, 1120, 1123, 1146, 1147, 1148, 1154, 1171, 1172, 1267, 1269, 1270, 1271], "ζ = 1/2": [122, 122, 123, 123, 248, 248, 347, 347, 353, 353, 397, 397, 440, 440, 445, 445, 465, 465, 502, 502, 521, 521, 611, 611, 664, 664, 688, 688, 694, 694, 699, 699, 715, 715, 759, 759, 849, 849, 873, 873, 899, 899, 1052, 1052, 1059, 1059, 1091, 1091, 1121, 1121, 1147, 1147, 1151, 1151, 1171, 1171, 1268, 1268, 1271, 1271]}, "(0, 0, ζ)": {"ζ = 0": [0, 0, 0, 156, 158, 277, 350, 363, 363, 375, 392, 423, 431, 443, 446, 446, 450, 454, 460, 514, 522, 524, 622, 641, 650, 662, 673, 674, 690, 694, 702, 702, 725, 729, 753, 782, 835, 846, 848, 849, 873, 884, 1050, 1053, 1059, 1061, 1083, 1098, 1120, 1123, 1147, 1147, 1154, 1156, 1171, 1175, 1267, 1269, 1271, 1342], "ζ = 1/4*": [88, 192, 251, 273, 302, 334, 335, 343, 353, 390, 399, 417, 435, 441, 445, 445, 454, 472, 488, 496, 508, 518, 589, 599, 600, 602, 616, 632, 666, 668, 687, 696, 703, 729, 734, 757, 833, 845, 893, 894, 943, 953, 980, 991, 1050, 1055, 1113, 1117, 1132, 1138, 1152, 1156, 1157, 1160, 1211, 1219, 1247, 1249, 1285, 1335], "ζ = 1/2": [193, 207, 267, 300, 322, 357, 359, 398, 400, 402, 407, 415, 444, 445, 457, 467, 467, 471, 484, 499, 522, 527, 541, 543, 586, 601, 630, 648, 657, 663, 668, 690, 700, 708, 715, 734, 757, 759, 831, 843, 1019, 1040, 1044, 1052, 1064, 1069, 1088, 1099, 1108, 1110, 1154, 1156, 1164, 1166, 1221, 1224, 1262, 1264, 1306, 1311]}}, "density_of_states": {"bin_width_cm-1": 100, "percent_of_modes": [0, 1, 5, 10, 14, 8, 13, 10, 6, 4, 7, 11, 9, 1]}, "mean_frequency_cm-1": 733, "mean_frequency_by_element_cm-1": {"Be": 504, "B": 801, "C": 779}, "debye_temperature_of_the_mean_frequency_K": 1406, "widest_gap_cm-1": 0, "zero_point_energy_meV_per_atom": 136.3, "vibrational_free_energy_meV_per_atom": {"50 K": 136, "100 K": 136, "200 K": 135, "298 K": 130, "600 K": 93, "1000 K": -1}, "vibrational_entropy_J_per_K_mol_atoms": {"50 K": 0.1, "100 K": 0.5, "200 K": 2.9, "298 K": 6.4, "600 K": 17.0, "1000 K": 27.7}, "isochoric_heat_capacity_J_per_K_mol_atoms": {"50 K": 0.2, "100 K": 1.5, "200 K": 6.4, "298 K": 11.0, "600 K": 19.1, "1000 K": 22.5}, "isochoric_specific_heat_at_298_K_J_per_g_K": 1.01, "mean_on_site_force_constant_N_per_m": {"Be": 150, "B": 474, "C": 508}, "rms_displacement_along_one_axis_at_298_K_Å": {"Be": 0.077, "B": 0.059, "C": 0.059}, "rms_displacement_along_one_axis_at_0_K_Å": {"Be": 0.064, "B": 0.05, "C": 0.049}, "rms_displacement_by_axis_at_298_K_Å": {"Be": {"a": 0.08, "b": 0.069, "c": 0.08}, "B": {"a": 0.052, "b": 0.072, "c": 0.052}, "C": {"a": 0.05, "b": 0.074, "c": 0.05}}}, "structure": {"origin_choice": 2, "cell": {"a": 5.414, "b": 6.134, "c": 4.684}, "sites": [["Be", "4e", 0.25, 0.0465, 0.182], ["B", "2a", 0.25, 0.25, 0.5204], ["B", "2b", 0.25, 0.75, 0.5021], ["B", "4f", 0.5017, 0.25, 0.007], ["C", "2a", 0.25, 0.25, 0.8547], ["C", "2b", 0.25, 0.75, 0.1671], ["C", "4f", 0.0071, 0.25, 0.3384]], "relaxed_in": "r²SCAN", "starting_structure": "a calculated one from the Materials Project"}, "ground_state": {"method": "r²SCAN", "program": "dft", "energy_above_hull_meV_per_atom": 12, "magnetic_order": "none"}, "notes_on_the_results": {"notes": ["The zone's boundary is listed only where a wave doubles the cell. The softest mode there has 46% of its kinetic energy on C, 43% on B and 11% on Be, and moves the atoms mostly along a.", "The spectrum has no gap wider than 6 cm⁻¹.", "The remaining notes are on the crystal's structure and ground state.", "In r²SCAN, a gap as narrow as this crystal's is often half the real one, or less."]}, "run_times": {"this_property": ["r²SCAN single point, 85 runs: from 8 s (20 atoms, 384 k-points) to 30 s (40 atoms, 192 k-points) on 16 vCPUs (AMD EPYC), summing to 30 min.", "r²SCAN DFPT permittivity and Born charges with their ground state (20 atoms, 160 k-points, 560-point k-mesh for the density and further k-points of its own for the field's response): 52 s on 16 vCPUs (AMD EPYC).", "phonopy, phonon spectrum and thermal properties from given force constants (20 atoms): 5 s on 4 vCPUs (AMD EPYC).", "phonopy, phonon density of states from given force constants (20 atoms): 3 s on 4 vCPUs (AMD EPYC).", "phonopy, phonon dispersion from given force constants (20 atoms): 2 s on 4 vCPUs (AMD EPYC).", "Together these used 8.2 vCPU-hours."]}}